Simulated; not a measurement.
{"formula": "Ga7BN8", "space_group": "Cm", "property": "point defect", "of": {"defect": "C on N's site", "site": ["N", "4b", 0.0777, 0.2775, 0.5267]}, "method": {"name": "r²SCAN supercell at one k-point, searched from several starting structures in PBEsol, relaxed in VASP, given its energies by single points in our DFT code, corrected for its size, and set against HSE06's band edges, with VASP's changes of energy in a larger supercell of 128 atoms", "program": "VASP 6.6.1 for the supercells' structures, with our DFT code for their energies, our DFT code for the band edges and the permittivity, and pydefect 0.10.1 for the correction", "known_error": "Twenty-four acceptors' levels were 0.26 eV from measured ones on average, and mostly too deep; formation energies were 0.5 eV off for Schottky and Frenkel pairs, nearly all in halides, and a like calculation of neutral oxygen vacancies was 0.8 eV off; those tests had no larger supercell, with which 21 acceptors' error fell from 0.22 to 0.16 eV. All those tests but the oxygen vacancies' had VASP's energies for the supercells, and not our DFT code's. The cells weren't relaxed again in our DFT code, which would usually change the energies only slightly. A capture's relaxation and emission peak are more sensitive to that."}, "notes": ["The remaining notes are on the crystal's structure and ground state.", "The gap in r²SCAN is typically 20 to 30% too narrow, by our tests."], "caution": "Some of these results are doubtful; see the notes after them.", "values": {"host_band_gap_eV": 3.4, "stable_charges": null, "transition_levels": [{"charges": "+3/+1", "above_valence_band_eV": null, "below_conduction_band_eV": null}, {"charges": "+1/0", "above_valence_band_eV": null, "below_conduction_band_eV": null}, {"charges": "0/-1", "above_valence_band_eV": 1.2, "below_conduction_band_eV": 2.2}], "formation_energy_with_fermi_level_at_valence_band_top_eV": {"+3": 0.49, "+2": 1.85, "+1": null, "0": 2.01, "-1": 3.21}, "formation_energy_with_fermi_level_in_mid_gap_eV": 1.51, "growth_for_these_energies": {"favours_the_defect": "most", "chemical_potentials_from_elements_at_0_K_eV": {"C": 0.0, "N": -1.31}, "in_equilibrium_with": ["the phases into which the crystal would decompose, in its place", "elemental C", "elemental Ga", "solid BN from the Materials Project"]}, "unpaired_electrons": {"+3": 0, "+1": 0, "0": 1, "-1": 0}, "capture_of_a_carrier": {"charge_before": 0, "captures": "electron", "zero_phonon_line_eV": 2.2, "relaxation_energy_eV": 0.55, "mean_phonon_energy_meV": 69, "huang_rhys_factor": null, "classical_barrier_to_nonradiative_capture_eV": null, "emission_peak_if_radiative_eV": 1.65, "emission_width_at_300_K_eV": 0.49}}, "structure": {"cell": {"a": 10.127, "b": 6.215, "c": 7.377, "beta": 133.1}, "sites": [["Ga", "2a", 0, 0, 0], ["Ga", "2a", 0.0972, 0, 0.6761], ["Ga", "2a", 0.5184, 0, 0.0025], ["Ga", "4b", 0.2661, 0.2506, 0.5136], ["Ga", "4b", 0.3446, 0.2446, 0.1737], ["B", "2a", 0.5934, 0, 0.6744], ["N", "2a", 0.3287, 0, 0.0038], ["N", "2a", 0.4301, 0, 0.6711], ["N", "2a", 0.792, 0, 0.9683], ["N", "2a", 0.9101, 0, 0.6752], ["N", "4b", 0.0777, 0.2775, 0.5267], ["N", "4b", 0.1548, 0.2452, 0.1754]], "relaxed_in": "r²SCAN", "starting_structure": "an ordered model of a disordered alloy, made by putting other elements into a structure from the Materials Project or the Crystallography Open Database and relaxing it with the learned potential PET-OMat"}, "ground_state": {"method": "r²SCAN", "program": "our DFT code", "energy_above_hull_meV_per_atom": 136, "magnetic_order": "none"}, "notes_on_the_results": {"notes": ["Charges from +3 to −1 were calculated, in a supercell of 64 atoms whose images lie 9.6 Å apart. There, at one mean-value k-point, away from Γ, VASP relaxed 118 defect structures with PBEsol, and then, with r²SCAN, the best at each charge that the defect held. A relaxation stops, often at its first step in the second functional, once it is predicted to gain under 4 meV more in the first or 8 meV in the second, and that gain is counted. One that runs out of steps may have up to 50 meV left. The size correction (after Kumagai and Oba) uses a static permittivity of 10.2 to 10.7 by axis. Each of three sites of N had its own search through the charges. The numbers here are for the site N5, on which the defect costs least in r²SCAN, to within 0.05 eV, at a charge of 0. Of the six sites that N has, only three were calculated.", "Aligned by the mean electrostatic potential, HSE06's valence-band top lies 0.57 eV below r²SCAN's, and its conduction-band bottom 0.30 eV above r²SCAN's, whose gap is 2.53 eV with the supercell's settings. Unless it is said below, a deep level stays put while those edges move, so its depth changes by that edge's shift.", "The formation energies and levels are from single points in our DFT code with r²SCAN, at the same k-point, on the structures that VASP relaxed: the perfect cell's and the defect's at charges of +3, +2, +1, 0 and −1, and also as the trapped hole distorts it. The elements' energies are our DFT code's too, as the chemical potentials are. The structures, the spins, the orbitals that decide which states count, the changes in the larger supercell and the relaxation that follows a capture are VASP's. So are r²SCAN's own gap and band edges above. Any other structure's energy is VASP's, plus the two codes' difference at the nearest of those charges.", "With r²SCAN, VASP also relaxed the states that are stable or nearly so in a larger supercell, of 128 atoms whose images lie 11.9 Å apart, and corrected them likewise. That changed their energies by +0.30 eV at +3, +0.29 eV at +2, +0.21 eV at +1, 0.00 eV at 0, −0.04 eV at 0 with the hole trapped and 0.00 eV at −1. The results include those changes, while the structures, the relaxation that follows a capture and any other state's energy are the first cell's. Counting from the valence-band top, the first cell alone gave (+3/0) at 0.60 eV; (0/−1) at 1.19 eV. Not all of that is settled.", "At a charge of −1, it has 1 B at 1.68 Å and 3 Ga at 1.96 Å, where N had 1 B at 1.70 Å and 3 Ga at 1.99 Å. At a charge of 0, with one unpaired electron and 39% of the atoms' spin on one C, it has 1 B at 1.69 Å and 3 Ga at 2.00 to 2.08 Å, where N had 1 B at 1.70 Å and 3 Ga at 1.99 Å. At a charge of +3, it has 1 N at 1.18 Å and 1 B at 1.57 Å, where N had 1 B at 1.70 Å and 3 Ga at 1.99 Å (of which 3 Ga are now 2.64 to 2.72 Å away), and lies 0.5 Å off the site, and one N atom has moved 3.0 Å towards the defect's site.", "At a charge of +1 it or the atoms near it can rearrange, but the best such structure that was found misses being stable by 0.30 eV where it comes nearest: it has 3 Ga at 1.93 Å, where N had 1 B at 1.70 Å and 3 Ga at 1.99 Å (of which 1 B is now 2.73 Å away), and lies 0.6 Å off the site.", "These energies put the crystal 136 meV per atom above its competing phases of other formulas, so it is taken as level with them, which narrows the chemical potentials' range or fixes them.", "At a charge of 0 the defect can capture an electron from the conduction-band bottom, which frees 2.20 eV. The atoms then move, by 1.4 amu^½ Å in mass-weighted distance, and give 0.55 eV to phonons, so the emission peaks at 1.65 eV. Of that relaxation, 0.18 eV is the correction for the cell's size, mostly for the ions' polarisation beyond it. The motion and its forces are only those within the cell. By the forces that set off that motion, the phonons' mean energy is 69 meV. That makes the band 0.46 eV wide at half its height in the cold, and 0.49 eV at 300 K. The classical barrier to capture and the Huang–Rhys factor are too sensitive to the small forces that were left on the initial structure to be given. Any error in HSE06's gap passes into these energies. Stiff modes rule the phonons' mean energy, so a Huang–Rhys factor made from it would be a lower bound. In our tests in GaN, this method's emission peaks were 0.15 to 0.9 eV too low.", "The levels on the other sites are only for information, and are from r²SCAN's energies in the first supercell, counted from HSE06's valence-band top. On N2 it costs 0.27 eV more in mid-gap, and has (+3/0) at 0.73 eV; (0/−1) at 1.26 eV. On N6 it costs 0.50 eV more in mid-gap, and has (+3/0) at 0.91 eV; (0/−1) at 1.13 eV.", "The closed shell at a charge of +1 came out unstable beside a stable open one, from whose structure it wasn't started. So a lower form or spin of it may have been missed, and its energy and levels aren't settled.", "These numbers aren't settled, and are only for information. The charges that came out stable are +3, 0 and −1. With the Fermi level at the valence-band top, the formation energy came out at 1.80 eV at a charge of +1. Counted from the valence-band top, the runs put the level (+3/0) at 0.51 eV.", "N₂ is taken as no richer than at 1000 K and 1 bar, and all else is at 0 K. With the Fermi level less than 0.19 eV below the conduction-band bottom its energy is below zero, so it would form until it had pushed the Fermi level back. No growth is in equilibrium with so unstable a crystal. Its own atoms' chemical potentials are on average 0.14 eV higher than those that are used, and one element's may be several times that, which would shift the formation energies, but not the levels.", "The size correction reaches 1.7 eV in the first supercell, so the energy at a charge of +3 is less sure. Only the nearest neighbours are listed, so longer bonds may be left out. An element's sites are numbered in the order in which the structure lists them. HSE06 often makes so wide a gap too narrow, by a few tenths of an eV or, in the widest, by over 2 eV, so levels may lie further from one edge or both than is given, and one just inside the true gap may be missed. The edges' error also passes into the formation energies of charged states, and of those with a shallow or localised carrier."]}, "run_times": {"this_property": ["Our DFT code, r²SCAN single point, 8 runs: from 9 s (16 atoms, 63 k-points) to 66 s (64 atoms, 1 k-point, spin-polarised, charged cell) on 4 vCPUs, summing to 4.7 min.", "Our DFT code, HSE06 single point with band energies (16 atoms, 63 k-points, bands at 2 k-points): 90 s on 16 vCPUs (AMD EPYC).", "Our DFT code, r²SCAN single point with band energies, 2 runs (16 atoms, 108 k-points): 35 s (bands at 4 k-points) and 72 s (bands at 14 k-points) on 4 vCPUs (Intel Xeon).", "Our DFT code, r²SCAN DFPT Γ-point phonons, permittivity and Born charges with their ground state (16 atoms, 100 k-points, further k-points of its own for the field's response): 64 s on 16 vCPUs (AMD EPYC).", "pydefect, finite-size charge corrections, 139 runs: 2 to 6 s each on 4 vCPUs, summing to 5.7 min.", "Its runs, timed or not, include those on the perfect crystal, and any on an element, but not those behind its hull of competing phases."]}}